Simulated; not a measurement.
{"formula": "KUSi2O7", "space_group": "P4/mbm", "property": "infrared spectrum", "method": {"name": "r²SCAN+U (U = 1 eV on uranium), from the harmonic vibrations at Γ and the Born charges, with those charges from Berry phases, and with the electronic permittivity in HSE06", "program": "dft", "known_error": "In our tests of r²SCAN on 200 measured infrared and Raman lines of 41 crystals, half of the frequencies were within 1.6% and nine in ten within 7%, soft ones worst, but no intensity was compared with a measurement; none of those tests was on a magnet."}, "notes": ["In our tests HSE06's electronic permittivity was 5% below the measured one in MnO, and 7 to 25% below PBEsol+U's in four oxides.", "By symmetry, the optical modes are 9A1g + 6B1g + 8B2g + 15Eg, seen in Raman spectra alone; 10A2u + 20Eu, seen in infrared spectra alone; and 7A1u + 7A2g + 8B1u + 4B2u, seen in neither.", "Only a few kinds of bond are examined in naming a mode's motion, so it may also stretch others.", "The lines are at their harmonic, transverse frequencies. Stability away from Γ wasn't calculated. Intensities are areas, averaged over directions and for a mole of the formula as it's written. A relative one has the largest as 100, and is null where symmetry forbids the line. Brackets give the direction of the field that is absorbed. Only the main shares of the kinetic energy are given.", "The values leave out spin–orbit coupling.", "The remaining notes are on the crystal's structure and ground state.", "The ground state's moments on uranium are the spins alone, without the orbital moments that spin–orbit coupling brings. The real moments on uranium, and their order, may be quite different, or they may vanish.", "In our tests on UO₂, CeO₂ and CeF₃, the gap in r²SCAN+U was about 1 to 3 eV too narrow (against the measured gaps in Chen and Kaltsoyannis, J. Phys. Chem. C 126, 11426, 2022; Lukens et al., Chemical Science, 2023; and Itoh et al., Journal of Luminescence, 2009).", "With spin–orbit coupling a gap in r²SCAN+U is usually too narrow, so it needn't be nearer the real one than the gap without.", "r²SCAN+U can choose the wrong magnetic order, or give one to a crystal that really has none."], "caution": "Some of these results are doubtful; see the notes after them.", "values": {"infrared_active_lines": 30, "strongest_line_cm-1": 924, "its_intensity_km_per_mol": 3547, "total_intensity_km_per_mol": 12217, "highest_polar_longitudinal_frequency_cm-1": 1224, "lines": [{"frequency_cm-1": 36, "symmetry": "Eu (⊥ c)", "relative_intensity": 0, "raman_active": false, "kinetic_energy": "O 86%", "motion": "bends Si₄O₁₂ groups"}, {"frequency_cm-1": 61, "symmetry": "Eg", "relative_intensity": null, "raman_active": true, "kinetic_energy": "U 60%, O 29%"}, {"frequency_cm-1": 65, "symmetry": "Eu (⊥ c)", "relative_intensity": 0, "raman_active": false, "kinetic_energy": "O 45%, U 44%"}, {"frequency_cm-1": 66, "symmetry": "A1u", "relative_intensity": null, "raman_active": false, "kinetic_energy": "U 91%"}, {"frequency_cm-1": 79, "symmetry": "Eg", "relative_intensity": null, "raman_active": true, "kinetic_energy": "O 46%, U 41%"}, {"frequency_cm-1": 79, "symmetry": "B1g", "relative_intensity": null, "raman_active": true, "kinetic_energy": "K 97%"}, {"frequency_cm-1": 83, "symmetry": "Eu (⊥ c)", "relative_intensity": 2, "raman_active": false, "kinetic_energy": "K 88%"}, {"frequency_cm-1": 86, "symmetry": "A2g", "relative_intensity": null, "raman_active": false, "kinetic_energy": "K 70%, O 27%"}, {"frequency_cm-1": 86, "symmetry": "Eg", "relative_intensity": null, "raman_active": true, "kinetic_energy": "K 83%, O 16%"}, {"frequency_cm-1": 87, "symmetry": "Eu (⊥ c)", "relative_intensity": 0, "raman_active": false, "kinetic_energy": "K 90%"}, {"frequency_cm-1": 89, "symmetry": "A1g", "relative_intensity": null, "raman_active": true, "kinetic_energy": "K 100%"}, {"frequency_cm-1": 90, "symmetry": "B1u", "relative_intensity": null, "raman_active": false, "kinetic_energy": "K 97%"}, {"frequency_cm-1": 99, "symmetry": "B1u", "relative_intensity": null, "raman_active": false, "kinetic_energy": "O 60%, Si 38%", "motion": "shifts Si₄O₁₂ groups"}, {"frequency_cm-1": 100, "symmetry": "A2u (∥ c)", "relative_intensity": 0, "raman_active": false, "kinetic_energy": "K 81%, U 17%"}, {"frequency_cm-1": 103, "symmetry": "B2g", "relative_intensity": null, "raman_active": true, "kinetic_energy": "K 98%"}, {"frequency_cm-1": 111, "symmetry": "A2g", "relative_intensity": null, "raman_active": false, "kinetic_energy": "O 61%, K 23%", "motion": "bends Si₄O₁₂ groups"}, {"frequency_cm-1": 111, "symmetry": "B1g", "relative_intensity": null, "raman_active": true, "kinetic_energy": "O 88%", "motion": "bends Si₄O₁₂ groups"}, {"frequency_cm-1": 122, "symmetry": "A1g", "relative_intensity": null, "raman_active": true, "kinetic_energy": "O 91%", "motion": "bends Si₄O₁₂ groups"}, {"frequency_cm-1": 124, "symmetry": "B2g", "relative_intensity": null, "raman_active": true, "kinetic_energy": "O 92%", "motion": "bends Si₄O₁₂ groups"}, {"frequency_cm-1": 125, "symmetry": "Eu (⊥ c)", "relative_intensity": 0, "raman_active": false, "kinetic_energy": "O 82%", "motion": "bends Si₄O₁₂ groups"}, {"frequency_cm-1": 126, "symmetry": "A1u", "relative_intensity": null, "raman_active": false, "kinetic_energy": "O 96%", "motion": "bends Si₄O₁₂ groups"}, {"frequency_cm-1": 129, "symmetry": "A2u (∥ c)", "relative_intensity": 3, "raman_active": false, "kinetic_energy": "O 40%, Si 25%, U 24%", "motion": "shifts Si₄O₁₂ groups"}, {"frequency_cm-1": 138, "symmetry": "Eg", "relative_intensity": null, "raman_active": true, "kinetic_energy": "O 66%"}, {"frequency_cm-1": 142, "symmetry": "Eu (⊥ c)", "relative_intensity": 0, "raman_active": false, "kinetic_energy": "O 84%"}, {"frequency_cm-1": 155, "symmetry": "A2g", "relative_intensity": null, "raman_active": false, "kinetic_energy": "O 95%"}, {"frequency_cm-1": 162, "symmetry": "Eg", "relative_intensity": null, "raman_active": true, "kinetic_energy": "O 40%, U 37%, Si 22%"}, {"frequency_cm-1": 195, "symmetry": "Eu (⊥ c)", "relative_intensity": 0, "raman_active": false, "kinetic_energy": "O 76%, U 17%"}, {"frequency_cm-1": 210, "symmetry": "Eu (⊥ c)", "relative_intensity": 1, "raman_active": false, "kinetic_energy": "O 94%"}, {"frequency_cm-1": 216, "symmetry": "Eg", "relative_intensity": null, "raman_active": true, "kinetic_energy": "O 63%, U 19%, Si 19%", "motion": "bends Si₄O₁₂ groups"}, {"frequency_cm-1": 226, "symmetry": "Eu (⊥ c)", "relative_intensity": 0, "raman_active": false, "kinetic_energy": "O 90%"}, {"frequency_cm-1": 233, "symmetry": "B2u", "relative_intensity": null, "raman_active": false, "kinetic_energy": "O 97%", "motion": "bends Si₄O₁₂ groups"}, {"frequency_cm-1": 235, "symmetry": "A1g", "relative_intensity": null, "raman_active": true, "kinetic_energy": "U 88%"}, {"frequency_cm-1": 238, "symmetry": "B1g", "relative_intensity": null, "raman_active": true, "kinetic_energy": "O 95%", "motion": "turns Si₄O₁₂ groups"}, {"frequency_cm-1": 239, "symmetry": "Eu (⊥ c)", "relative_intensity": 1, "raman_active": false, "kinetic_energy": "O 92%"}, {"frequency_cm-1": 245, "symmetry": "A2g", "relative_intensity": null, "raman_active": false, "kinetic_energy": "U 87%"}, {"frequency_cm-1": 257, "symmetry": "Eg", "relative_intensity": null, "raman_active": true, "kinetic_energy": "O 80%, U 19%", "motion": "turns Si₄O₁₂ groups"}, {"frequency_cm-1": 259, "symmetry": "Eu (⊥ c)", "relative_intensity": 3, "raman_active": false, "kinetic_energy": "O 87%"}, {"frequency_cm-1": 261, "symmetry": "A2u (∥ c)", "relative_intensity": 0, "raman_active": false, "kinetic_energy": "O 94%", "motion": "bends Si₄O₁₂ groups"}, {"frequency_cm-1": 262, "symmetry": "B2u", "relative_intensity": null, "raman_active": false, "kinetic_energy": "O 95%", "motion": "bends Si₄O₁₂ groups"}, {"frequency_cm-1": 264, "symmetry": "A1g", "relative_intensity": null, "raman_active": true, "kinetic_energy": "O 95%", "motion": "bends Si₄O₁₂ groups"}, {"frequency_cm-1": 264, "symmetry": "A1u", "relative_intensity": null, "raman_active": false, "kinetic_energy": "O 95%", "motion": "bends Si₄O₁₂ groups"}, {"frequency_cm-1": 278, "symmetry": "Eu (⊥ c)", "relative_intensity": 21, "raman_active": false, "kinetic_energy": "O 76%, U 20%"}, {"frequency_cm-1": 278, "symmetry": "Eg", "relative_intensity": null, "raman_active": true, "kinetic_energy": "O 83%", "motion": "bends Si₄O₁₂ groups"}, {"frequency_cm-1": 319, "symmetry": "B1u", "relative_intensity": null, "raman_active": false, "kinetic_energy": "O 89%", "motion": "bends Si₄O₁₂ groups"}, {"frequency_cm-1": 320, "symmetry": "B2g", "relative_intensity": null, "raman_active": true, "kinetic_energy": "O 88%", "motion": "bends Si₄O₁₂ groups"}, {"frequency_cm-1": 328, "symmetry": "A2u (∥ c)", "relative_intensity": 2, "raman_active": false, "kinetic_energy": "O 94%", "motion": "bends Si₄O₁₂ groups"}, {"frequency_cm-1": 333, "symmetry": "B1g", "relative_intensity": null, "raman_active": true, "kinetic_energy": "O 99%", "motion": "bends Si₄O₁₂ groups"}, {"frequency_cm-1": 340, "symmetry": "B1u", "relative_intensity": null, "raman_active": false, "kinetic_energy": "O 97%", "motion": "bends Si₄O₁₂ groups"}, {"frequency_cm-1": 343, "symmetry": "B2g", "relative_intensity": null, "raman_active": true, "kinetic_energy": "O 93%", "motion": "bends Si₄O₁₂ groups"}, {"frequency_cm-1": 344, "symmetry": "Eu (⊥ c)", "relative_intensity": 3, "raman_active": false, "kinetic_energy": "O 92%", "motion": "bends Si₄O₁₂ groups"}, {"frequency_cm-1": 349, "symmetry": "A1g", "relative_intensity": null, "raman_active": true, "kinetic_energy": "O 78%", "motion": "bends Si₄O₁₂ groups"}, {"frequency_cm-1": 361, "symmetry": "Eu (⊥ c)", "relative_intensity": 3, "raman_active": false, "kinetic_energy": "O 98%", "motion": "bends Si₄O₁₂ groups"}, {"frequency_cm-1": 383, "symmetry": "A2g", "relative_intensity": null, "raman_active": false, "kinetic_energy": "O 93%", "motion": "bends Si₄O₁₂ groups"}, {"frequency_cm-1": 407, "symmetry": "Eg", "relative_intensity": null, "raman_active": true, "kinetic_energy": "O 53%, Si 47%", "motion": "bends Si₄O₁₂ groups"}, {"frequency_cm-1": 439, "symmetry": "A1g", "relative_intensity": null, "raman_active": true, "kinetic_energy": "O 96%", "motion": "bends Si₄O₁₂ groups"}, {"frequency_cm-1": 441, "symmetry": "B2g", "relative_intensity": null, "raman_active": true, "kinetic_energy": "O 95%", "motion": "bends Si₄O₁₂ groups"}, {"frequency_cm-1": 441, "symmetry": "A1u", "relative_intensity": null, "raman_active": false, "kinetic_energy": "O 54%, Si 46%", "motion": "bends Si₄O₁₂ groups"}, {"frequency_cm-1": 450, "symmetry": "B2u", "relative_intensity": null, "raman_active": false, "kinetic_energy": "Si 52%, O 48%", "motion": "bends Si₄O₁₂ groups"}, {"frequency_cm-1": 458, "symmetry": "Eu (⊥ c)", "relative_intensity": 10, "raman_active": false, "kinetic_energy": "O 56%, Si 41%", "motion": "bends Si₄O₁₂ groups"}, {"frequency_cm-1": 472, "symmetry": "B1g", "relative_intensity": null, "raman_active": true, "kinetic_energy": "O 54%, Si 46%", "motion": "bends Si₄O₁₂ groups"}, {"frequency_cm-1": 476, "symmetry": "Eg", "relative_intensity": null, "raman_active": true, "kinetic_energy": "O 57%, Si 38%", "motion": "bends Si₄O₁₂ groups"}, {"frequency_cm-1": 483, "symmetry": "A2g", "relative_intensity": null, "raman_active": false, "kinetic_energy": "Si 53%, O 47%", "motion": "bends Si₄O₁₂ groups"}, {"frequency_cm-1": 493, "symmetry": "A2u (∥ c)", "relative_intensity": 89, "raman_active": false, "kinetic_energy": "O 90%", "motion": "stretches U–O"}, {"frequency_cm-1": 496, "symmetry": "A1u", "relative_intensity": null, "raman_active": false, "kinetic_energy": "O 94%", "motion": "stretches U–O"}, {"frequency_cm-1": 507, "symmetry": "Eg", "relative_intensity": null, "raman_active": true, "kinetic_energy": "O 59%, Si 36%", "motion": "bends Si₄O₁₂ groups"}, {"frequency_cm-1": 510, "symmetry": "B1u", "relative_intensity": null, "raman_active": false, "kinetic_energy": "O 61%, Si 39%", "motion": "bends Si₄O₁₂ groups"}, {"frequency_cm-1": 516, "symmetry": "A2u (∥ c)", "relative_intensity": 0, "raman_active": false, "kinetic_energy": "O 66%, Si 33%", "motion": "bends Si₄O₁₂ groups"}, {"frequency_cm-1": 534, "symmetry": "Eu (⊥ c)", "relative_intensity": 0, "raman_active": false, "kinetic_energy": "O 63%, Si 33%", "motion": "bends Si₄O₁₂ groups"}, {"frequency_cm-1": 618, "symmetry": "A1u", "relative_intensity": null, "raman_active": false, "kinetic_energy": "O 79%, Si 21%", "motion": "stretches U–O"}, {"frequency_cm-1": 630, "symmetry": "A1g", "relative_intensity": null, "raman_active": true, "kinetic_energy": "Si 64%, O 35%", "motion": "stretches Si–O symmetrically"}, {"frequency_cm-1": 632, "symmetry": "B2g", "relative_intensity": null, "raman_active": true, "kinetic_energy": "Si 58%, O 42%", "motion": "stretches Si–O symmetrically"}, {"frequency_cm-1": 636, "symmetry": "A2u (∥ c)", "relative_intensity": 5, "raman_active": false, "kinetic_energy": "O 71%, Si 29%", "motion": "stretches U–O"}, {"frequency_cm-1": 669, "symmetry": "B1u", "relative_intensity": null, "raman_active": false, "kinetic_energy": "Si 65%, O 34%", "motion": "stretches Si–O"}, {"frequency_cm-1": 677, "symmetry": "Eu (⊥ c)", "relative_intensity": 3, "raman_active": false, "kinetic_energy": "Si 70%, O 29%", "motion": "stretches Si–O"}, {"frequency_cm-1": 698, "symmetry": "A2u (∥ c)", "relative_intensity": 0, "raman_active": false, "kinetic_energy": "O 54%, Si 46%", "motion": "stretches Si–O"}, {"frequency_cm-1": 778, "symmetry": "B2g", "relative_intensity": null, "raman_active": true, "kinetic_energy": "Si 82%, O 18%", "motion": "stretches Si–O"}, {"frequency_cm-1": 785, "symmetry": "A1g", "relative_intensity": null, "raman_active": true, "kinetic_energy": "Si 80%, O 20%", "motion": "stretches Si–O"}, {"frequency_cm-1": 896, "symmetry": "B2u", "relative_intensity": null, "raman_active": false, "kinetic_energy": "O 60%, Si 40%", "motion": "stretches Si–O antisymmetrically"}, {"frequency_cm-1": 900, "symmetry": "Eg", "relative_intensity": null, "raman_active": true, "kinetic_energy": "O 80%, Si 19%", "motion": "stretches Si–O symmetrically"}, {"frequency_cm-1": 900, "symmetry": "B1g", "relative_intensity": null, "raman_active": true, "kinetic_energy": "O 60%, Si 40%", "motion": "stretches Si–O antisymmetrically"}, {"frequency_cm-1": 921, "symmetry": "Eg", "relative_intensity": null, "raman_active": true, "kinetic_energy": "O 60%, Si 40%", "motion": "stretches Si–O antisymmetrically"}, {"frequency_cm-1": 924, "symmetry": "Eu (⊥ c)", "relative_intensity": 100, "raman_active": false, "kinetic_energy": "O 59%, Si 41%", "motion": "stretches Si–O antisymmetrically"}, {"frequency_cm-1": 930, "symmetry": "Eu (⊥ c)", "relative_intensity": 54, "raman_active": false, "kinetic_energy": "O 69%, Si 31%", "motion": "stretches Si–O"}, {"frequency_cm-1": 934, "symmetry": "B1u", "relative_intensity": null, "raman_active": false, "kinetic_energy": "O 72%, Si 28%", "motion": "stretches Si–O symmetrically"}, {"frequency_cm-1": 1013, "symmetry": "A2u (∥ c)", "relative_intensity": 4, "raman_active": false, "kinetic_energy": "O 82%, Si 18%", "motion": "stretches Si–O symmetrically"}, {"frequency_cm-1": 1018, "symmetry": "B2g", "relative_intensity": null, "raman_active": true, "kinetic_energy": "O 70%, Si 30%", "motion": "stretches Si–O symmetrically"}, {"frequency_cm-1": 1035, "symmetry": "Eg", "relative_intensity": null, "raman_active": true, "kinetic_energy": "O 82%, Si 18%", "motion": "stretches Si–O antisymmetrically"}, {"frequency_cm-1": 1040, "symmetry": "A1u", "relative_intensity": null, "raman_active": false, "kinetic_energy": "O 73%, Si 27%", "motion": "stretches Si–O antisymmetrically"}, {"frequency_cm-1": 1055, "symmetry": "A1g", "relative_intensity": null, "raman_active": true, "kinetic_energy": "O 74%, Si 26%", "motion": "stretches Si–O symmetrically"}, {"frequency_cm-1": 1081, "symmetry": "Eu (⊥ c)", "relative_intensity": 10, "raman_active": false, "kinetic_energy": "O 83%, Si 17%", "motion": "stretches Si–O"}, {"frequency_cm-1": 1088, "symmetry": "A2g", "relative_intensity": null, "raman_active": false, "kinetic_energy": "O 67%, Si 33%", "motion": "stretches Si–O antisymmetrically"}, {"frequency_cm-1": 1139, "symmetry": "Eg", "relative_intensity": null, "raman_active": true, "kinetic_energy": "O 86%", "motion": "stretches Si–O"}, {"frequency_cm-1": 1158, "symmetry": "B1u", "relative_intensity": null, "raman_active": false, "kinetic_energy": "O 83%, Si 17%", "motion": "stretches Si–O"}, {"frequency_cm-1": 1172, "symmetry": "A2u (∥ c)", "relative_intensity": 27, "raman_active": false, "kinetic_energy": "O 82%, Si 18%", "motion": "stretches Si–O"}]}, "structure": {"cell": {"a": 9.192, "c": 8.293}, "sites": [["K", "4g", 0.1801, 0.6801, 0], ["U", "4e", 0, 0, 0.2503], ["Si", "8k", 0.3804, 0.8804, 0.3054], ["O", "2a", 0, 0, 0], ["O", "2b", 0, 0, 0.5], ["O", "4f", 0, 0.5, 0.243], ["O", "4h", 0.3785, 0.8785, 0.5], ["O", "16l", 0.0728, 0.2249, 0.2319]], "relaxed_in": "r²SCAN+U (U = 1 eV on uranium)", "starting_structure": "a measured one from the Crystallography Open Database"}, "ground_state": {"method": "r²SCAN+U", "program": "dft", "energy_above_hull_meV_per_atom": 0, "magnetic_order": "antiferromagnetic"}, "notes_on_the_results": {"notes": ["The second strongest line, at 493 cm⁻¹, is 89% as strong as the strongest, so a small error could make them change places.", "The Born charges, as means over directions and each element's atoms, are 1.20 for K, 6.08 for U, 3.72 for Si and −2.10 for O. A line's dipole needn't follow from the mean Born charges, since their principal values run from 5.31 to 7.61 for U and from −6.67 to −0.61 for O.", "The remaining notes are on the crystal's structure and ground state.", "The ground state's band edges weren't searched for again with spin–orbit coupling, so its gap with that may be too wide."]}, "run_times": {"this_property": ["r²SCAN+U finite-difference Γ-point phonons with their ground state (44 atoms, 36 k-points, spin-polarised): 59 min on 16 vCPUs (AMD EPYC).", "r²SCAN+U single point with Berry-phase polarisation, 27 runs (44 atoms, 4×4×4 k-mesh, spin-polarised): 3.1 to 16 min each on 16 vCPUs, summing to 4.1 h.", "HSE06 single point (44 atoms, 8 k-points, spin-polarised): 21 min on 16 vCPUs (Intel Xeon).", "HSE06 DFPT permittivity and Born charges with their ground state (44 atoms, 8 k-points, spin-polarised): 41 min on 32 vCPUs (Intel Xeon).", "Together these used 109 vCPU-hours."]}}